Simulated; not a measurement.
{"formula": "BaLu2CuO5", "space_group": "Pnma", "property": "refractive index and optical absorption", "method": {"name": "r²SCAN by independent particles, moved to HSE06's gap, without excitons, local fields, phonons or spin–orbit coupling", "program": "dft", "known_error": "We have no test on magnets, and in our tests on 54 other crystals with direct gaps over 1.2 eV, it missed the refractive index measured below the gap by 3% on average."}, "notes": ["r²SCAN puts lutetium's filled 4f level too high, so it may form the valence top here or mix into it, where a real crystal's doesn't.", "The onsets share the error of HSE06's gap. In our tests on nine magnetic oxides of copper, HSE06's gap was always wider than the measured one, by 1.4 eV on average.", "The remaining notes are on the crystal's structure and ground state.", "r²SCAN binds monovalent Cu in oxides too weakly against divalent Cu and the metal, by about 0.1 eV for each Cu atom in our test against measurement. So it makes Cu₂O unstable against CuO and Cu, though the real one is stable.", "r²SCAN can choose the wrong magnetic order, or give one to a crystal that really has none."], "caution": "Some of these results are doubtful; see the notes after them.", "structure": {"cell": {"a": 11.992, "b": 5.592, "c": 7.044}, "sites": [["Ba", "4c", 0.0958, 0.25, 0.0706], ["Lu", "4c", 0.212, 0.25, 0.6162], ["Lu", "4c", 0.4259, 0.25, 0.898], ["Cu", "4c", 0.3394, 0.25, 0.2843], ["O", "4c", 0.3984, 0.25, 0.5861], ["O", "8d", 0.0677, 0.5044, 0.6623], ["O", "8d", 0.2279, 0.0027, 0.3591]], "relaxed_in": "r²SCAN", "starting_structure": "a measured one from the Crystallography Open Database"}, "values": {"refractive_index_at_long_wavelengths": 2.04, "electronic_permittivity": 4.14, "refractive_index_at_589_nm": 2.09, "refractive_index_at_589_nm_by_polarisation": {"along a": 2.12, "along b": 2.12, "along c": 2.01}, "birefringence_at_long_wavelengths": 0.085, "birefringence_at_589_nm": 0.114, "abbe_number": 26, "onset_of_direct_absorption_at_1_per_μm_eV": 3.75, "onset_above_band_gap_eV": 0.04, "onset_of_direct_absorption_at_10_per_μm_eV": 3.79, "direct_absorption_at_589_nm_per_μm": 0, "efficiency_of_an_ideal_solar_cell_0.5_μm_thick_by_direct_absorption_percent": 0.4}, "ground_state": {"method": "r²SCAN", "program": "dft", "energy_above_hull_meV_per_atom": 1, "magnetic_order": "antiferromagnetic"}, "notes_on_the_results": {"notes": ["Every transition is moved up by 2.18 eV, which makes the least direct gap 3.73 eV, as in HSE06. The band gap in HSE06 is 3.71 eV, and without phonons nothing is absorbed between the two.", "The transition across r²SCAN's least direct gap is forbidden or nearly so: its Kane energy 2|p|²/m is under 0.01 eV. No transition at that point up to 3.0 eV higher has a mean Kane energy of 1 eV. But absorption is strong just above that gap, so the transition across the least direct gap doesn't describe the edge.", "Some polarisation reaches 1 per μm at 3.74 eV, and at 3.82 eV all of them do, a spread of 0.08 eV. By axis, it is first reached at 3.75 eV along a, 3.74 eV along b and 3.82 eV along c.", "Up to 11 eV, the mean ε₂, smoothed by 0.1 eV, has peaks of 3.1 at 3.9 eV and 1.4 at 5.1 eV.", "The shift exceeds the gap that it corrects, so the strength of the absorption near the edge is uncertain. Where that absorption is strong, the index is uncertain too, even at long wavelengths. In a magnet one shift for all transitions is crude, and those within an ion's own shell, which colour many such crystals, are missing.", "The order of its spins splits polarisations that the given structure makes alike, so the spread of the onsets is unsure, and the birefringence may owe something to that order.", "The remaining notes are on the crystal's structure and ground state.", "Without a U, the gap in r²SCAN of a compound with moments on an open d shell can be several times too narrow."]}, "run_times": {"this_property": ["HSE06 single point with band energies (72 atoms, 4 k-points, bands at 1 k-point, spin-polarised): 38 s on 32 vCPUs (AMD EPYC).", "r²SCAN single point with independent-particle optics (72 atoms, 48 k-points, 24-point k-mesh for the optics, 761 bands, k·p interpolation between the k-points, spin-polarised): 9.1 min on 16 vCPUs (AMD EPYC).", "r²SCAN single point with independent-particle optics (72 atoms, 48 k-points, 1 k-point for the optics, 220 empty bands, spin-polarised): 6.4 min on 16 vCPUs (AMD EPYC).", "Together these used 4.5 vCPU-hours."]}}